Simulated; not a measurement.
{"material": "amorphous SiO₂/largely crystalline HfO₂ with an oxide layer of 50% Ga and 50% V", "family": "dipole layers between amorphous silica and largely crystalline hafnia", "design": {"dopant": "V", "codopant": "Ga", "share": 50}, "added_cations_1e14_per_cm2": {"Ga": 3.63, "V": 3.63}, "method": "Learned potentials made this structure. NEP89 quenched the two films, and PET-MAD relaxed them, and then, with every mass set to 25 u, melted the middle of the stack at 5000 K, held it at 3200 K for 4.5 ps, cooled it to 1400 K in 9 ps and then to 100 K, and relaxed it. r²SCAN at 500 eV (PAW, Γ point, dipole correction) then relaxed it for up to 12 steps, towards 0.12 eV/Å. Atoms tagged 0 stayed where the potentials put them, and those tagged 2 moved as one body. The undoped stacks' and crystalline oxides' values were calculated beforehand in the DFT code, with the same PAW files. A threshold shift is the vacuum step of a blank, which is the same stack with a layer of HfO₂, less this stack's.", "check_against_measurements": "This method missed its check: for six elements, differences between mean shifts were 0.32 V off, where 0.25 was allowed and predicting no change gives 0.44. That supports a large change's direction, and not its size. The other quantities are unchecked. No measured shift was compared for Ga. No measured shift was compared for V.", "limits": "There is no silicon channel, gate metal or fixed charge, and the layer was put at the interface by hand. The potentials have no explicit long-range electrostatics. PET-MAD's energies favour large dipoles more than r²SCAN's do, so it probably exaggerates differences between layers. The slab's free faces can set its gap. The melt's height is fixed by an assumed volume for each oxide, which the added thickness mostly repeats.", "note": "This is one small glass. Its step scatters from glass to glass by 0.6 to 1.2 V, depending on the layer, so only the mean of many is a prediction. A state's shares are as the DFT code divides it among the atoms, and another division would give other shares.", "zero_of_the_shifts": "The blank only adds HfO₂ to HfO₂, which should shift nothing, yet its vacuum step lies 0.26 ± 0.05 V from that of the stack with no layer, for an unknown cause. So the zero of these shifts is unsure by about that much, and those from the blank were mostly more negative than the measured ones. This layer's mean shift is negative from the blank and positive from the stack with no layer, so the calculation doesn't show which way it moves a threshold.", "threshold_shift_of_all_cells_V": {"mean": -0.063, "standard_error": 0.073, "cells": 124, "mean_from_the_stack_with_no_layer": 0.216}, "r2SCAN": {"vacuum_step_hafnia_less_silica_eV": -1.18, "slab_gap_eV": 2.314, "highest_filled_state_shares": {"Si": 0.0, "O": 0.95, "Hf": 0.05, "V": 0.0, "Ga": 0.0}, "lowest_empty_state_shares": {"Si": 0.0, "O": 0.25, "Hf": 0.03, "V": 0.72, "Ga": 0.0}, "threshold_shift_V": -1.125, "largest_force_left_eV_per_angstrom": 0.109, "dopants": {"Ga": {"effective_coordination_number": 4.11, "oxygen_bond_angstrom": 1.865, "share_of_its_oxygens_on_Si": 0.54, "share_of_its_oxygens_on_Hf": 0.46}, "V": {"effective_coordination_number": 3.8, "oxygen_bond_angstrom": 1.735, "share_of_its_oxygens_on_Si": 0.24, "share_of_its_oxygens_on_Hf": 0.59}}, "Si_O_Si_bridges": 39, "oxygens_on_one_Si": 18, "O_O_bonds": 0}, "structure_from_the_learned_potentials": {"cell_angstrom": [10.5, 10.5, 29.0], "elements": "Si O Si Si Si O O Si O O Si O O O O O Si O Si O O O O Si O Si Si O O O O Si O O O Si Si Si O O O Si Si Si Si O Si O O O O O O Si O O Si O O O O O O O O O Si O O Si O O Hf Hf O O O O Hf O Hf O O O O O O O Hf O O O O Hf Hf O O O Hf Hf O O Hf Hf O O O Hf O O O O O O O Hf Hf O Hf O O O O O O O O Hf O Hf O Hf Hf O O Hf O Hf O Hf O Hf Hf O O O O V O Ga O Ga V V O O O O O O O V O O Ga O Ga O", "tags": "000101000001100001110101011000110100001110110110101011000011010011101011212221211122111211212222122122212211221122212211112211121211211221221111111111111111111111111111", "positions_angstrom": [[4.517, 4.554, 6.05], [3.075, 4.313, 6.743], [4.161, 9.939, 6.067], [6.51, 8.858, 12.061], [8.043, 7.101, 6.132], [10.122, 8.289, 13.377], [4.951, 3.144, 5.393], [3.866, 0.668, 8.548], [1.1, 3.578, 8.41], [8.564, 9.489, 8.498], [5.426, 1.963, 6.41], [10.051, 9.317, 10.886], [10.111, 0.469, 12.883], [9.339, 2.092, 8.138], [1.422, 2.11, 6.302], [8.844, 5.83, 5.536], [1.598, 0.598, 6.883], [8.743, 8.097, 18.24], [0.903, 7.901, 16.43], [7.377, 9.667, 10.926], [9.036, 8.365, 6.194], [7.149, 5.211, 16.581], [6.899, 2.22, 6.976], [8.249, 3.648, 11.195], [2.257, 0.732, 8.361], [4.235, 5.59, 13.439], [8.658, 9.029, 10.085], [7.51, 6.721, 7.63], [4.508, 1.939, 7.764], [8.569, 0.456, 6.241], [7.886, 5.245, 11.484], [7.205, 6.469, 10.662], [5.689, 4.797, 7.156], [0.426, 1.558, 16.916], [2.621, 10.382, 5.847], [6.006, 6.187, 7.929], [9.541, 4.578, 6.251], [8.461, 1.982, 6.756], [3.613, 7.034, 13.161], [6.11, 5.796, 9.539], [8.384, 7.404, 10.099], [9.264, 9.726, 7.031], [0.17, 2.58, 15.674], [0.194, 0.096, 17.652], [1.624, 3.633, 6.857], [3.734, 3.4, 10.454], [0.168, 9.477, 12.447], [5.227, 0.574, 5.595], [3.108, 4.509, 13.886], [0.638, 4.596, 5.992], [9.322, 2.122, 14.879], [5.017, 7.252, 7.208], [10.414, 4.026, 16.418], [2.942, 2.941, 14.282], [9.304, 4.631, 7.885], [4.519, 5.859, 5.058], [5.155, 7.275, 5.581], [0.322, 10.137, 7.076], [5.29, 9.522, 12.905], [1.648, 1.842, 10.944], [6.736, 7.377, 5.198], [8.691, 2.744, 12.453], [4.384, 8.617, 5.16], [4.37, 9.854, 7.706], [6.142, 7.411, 11.43], [9.593, 3.633, 10.289], [8.969, 1.455, 13.389], [8.979, 3.137, 5.735], [9.23, 0.226, 18.367], [10.008, 3.449, 8.77], [1.36, 2.658, 14.601], [6.878, 3.107, 10.525], [3.692, 2.99, 22.421], [0.215, 4.011, 18.638], [8.935, 1.579, 21.936], [3.694, 1.617, 23.896], [1.944, 4.107, 22.119], [3.89, 0.238, 20.195], [0.193, 2.993, 22.417], [7.135, 2.765, 20.245], [5.692, 6.93, 16.475], [10.108, 7.044, 15.858], [5.44, 1.579, 21.935], [3.689, 6.877, 23.866], [3.758, 2.648, 15.652], [7.176, 8.034, 20.313], [5.226, 0.559, 17.772], [1.947, 9.364, 22.107], [5.426, 6.99, 19.765], [5.304, 5.74, 14.733], [7.192, 4.438, 23.94], [0.416, 5.456, 19.933], [3.688, 4.435, 23.942], [0.195, 8.247, 22.388], [5.44, 5.585, 23.505], [8.94, 4.104, 22.125], [7.548, 10.398, 16.276], [3.698, 9.673, 23.926], [8.945, 0.323, 23.513], [7.415, 9.517, 18.083], [5.44, 4.105, 22.129], [0.194, 4.438, 23.934], [7.195, 8.244, 22.392], [3.177, 8.778, 13.988], [0.191, 6.877, 23.859], [5.438, 6.832, 21.913], [2.918, 1.579, 17.931], [8.911, 6.865, 19.722], [5.449, 9.362, 22.11], [1.944, 6.837, 21.909], [0.314, 2.492, 20.109], [0.158, 7.998, 20.302], [7.189, 1.619, 23.897], [0.196, 9.675, 23.926], [0.194, 1.618, 23.886], [8.756, 1.531, 19.861], [3.696, 8.245, 22.389], [7.189, 6.878, 23.868], [6.478, 9.498, 14.772], [3.596, 5.442, 20.164], [7.095, 2.514, 16.844], [5.3, 3.324, 18.506], [8.936, 6.834, 21.91], [7.199, 9.674, 23.931], [7.052, 5.607, 19.667], [1.451, 7.268, 17.82], [7.368, 7.828, 15.728], [1.944, 5.585, 23.498], [8.553, 5.623, 14.428], [7.189, 2.991, 22.422], [4.858, 8.413, 15.374], [5.354, 1.454, 19.643], [8.942, 5.585, 23.5], [3.637, 2.855, 20.215], [7.096, 0.297, 19.663], [5.447, 0.323, 23.514], [1.948, 1.581, 21.934], [7.218, 4.086, 18.397], [8.944, 9.362, 22.108], [1.947, 0.323, 23.511], [3.148, 10.458, 15.692], [2.265, 1.183, 19.85], [1.809, 6.999, 19.777], [0.32, 9.422, 16.578], [4.784, 5.795, 18.032], [1.79, 9.474, 12.686], [3.635, 7.93, 20.208], [3.192, 1.912, 11.204], [8.929, 2.988, 18.527], [8.851, 7.505, 14.368], [2.284, 4.186, 18.206], [5.37, 4.028, 10.808], [3.919, 1.1, 16.617], [3.804, 4.33, 18.934], [5.501, 0.884, 15.245], [4.098, 0.708, 10.154], [3.44, 2.049, 12.992], [5.217, 4.978, 12.318], [5.836, 8.156, 18.086], [9.165, 5.404, 18.174], [7.622, 0.665, 13.818], [6.972, 1.745, 15.393], [6.695, 3.097, 14.323], [2.038, 7.911, 15.299], [9.178, 5.507, 16.291], [7.508, 8.461, 13.314], [6.918, 4.822, 14.678], [1.149, 10.365, 18.919]]}, "structure_after_r2SCAN": {"cell_angstrom": [10.5, 10.5, 29.0], "elements": "Si O Si Si Si O O Si O O Si O O O O O Si O Si O O O O Si O Si Si O O O O Si O O O Si Si Si O O O Si Si Si Si O Si O O O O O O Si O O Si O O O O O O O O O Si O O Si O O Hf Hf O O O O Hf O Hf O O O O O O O Hf O O O O Hf Hf O O O Hf Hf O O Hf Hf O O O Hf O O O O O O O Hf Hf O Hf O O O O O O O O Hf O Hf O Hf Hf O O Hf O Hf O Hf O Hf Hf O O O O V O Ga O Ga V V O O O O O O O V O O Ga O Ga O", "tags": "000101000001100001110101011000110100001110110110101011000011010011101011212221211122111211212222122122212211221122212211112211121211211221221111111111111111111111111111", "positions_angstrom": [[4.517, 4.554, 6.05], [3.075, 4.313, 6.743], [4.161, 9.939, 6.067], [6.405, 9.054, 11.934], [8.043, 7.101, 6.132], [10.098, 8.498, 13.247], [4.951, 3.144, 5.393], [3.866, 0.668, 8.548], [1.1, 3.578, 8.41], [8.564, 9.489, 8.498], [5.426, 1.963, 6.41], [9.968, 9.551, 10.83], [10.049, 0.678, 12.871], [9.339, 2.092, 8.138], [1.422, 2.11, 6.302], [8.844, 5.83, 5.536], [1.598, 0.598, 6.883], [8.572, 8.554, 18.069], [0.766, 8.318, 16.271], [7.254, 9.817, 10.766], [9.036, 8.365, 6.194], [7.031, 5.539, 16.413], [6.899, 2.22, 6.976], [8.218, 3.778, 11.164], [2.257, 0.732, 8.361], [4.133, 5.799, 13.29], [8.595, 9.143, 10.077], [7.51, 6.721, 7.63], [4.508, 1.939, 7.764], [8.569, 0.456, 6.241], [7.833, 5.36, 11.468], [7.139, 6.588, 10.671], [5.689, 4.797, 7.156], [0.356, 1.97, 16.894], [2.621, 10.382, 5.847], [6.006, 6.187, 7.929], [9.541, 4.578, 6.251], [8.461, 1.982, 6.756], [3.486, 7.238, 12.999], [6.075, 5.87, 9.544], [8.344, 7.52, 10.159], [9.264, 9.726, 7.031], [0.067, 2.915, 15.604], [0.059, 0.486, 17.569], [1.624, 3.633, 6.857], [3.723, 3.431, 10.387], [0.121, 9.72, 12.358], [5.227, 0.574, 5.595], [2.994, 4.732, 13.724], [0.638, 4.596, 5.992], [9.227, 2.326, 14.872], [5.017, 7.252, 7.208], [10.289, 4.395, 16.261], [2.827, 3.181, 14.176], [9.304, 4.631, 7.885], [4.519, 5.859, 5.058], [5.155, 7.275, 5.581], [0.322, 10.137, 7.076], [5.183, 9.737, 12.75], [1.612, 1.939, 10.83], [6.736, 7.377, 5.198], [8.678, 2.963, 12.46], [4.384, 8.617, 5.16], [4.37, 9.854, 7.706], [6.075, 7.553, 11.405], [9.566, 3.699, 10.271], [8.908, 1.664, 13.375], [8.979, 3.137, 5.735], [9.086, 0.654, 18.264], [10.008, 3.449, 8.77], [1.244, 2.937, 14.514], [6.859, 3.206, 10.499], [3.543, 3.541, 22.25], [0.092, 4.486, 18.488], [8.786, 2.13, 21.765], [3.545, 2.169, 23.725], [1.796, 4.659, 21.948], [3.731, 0.739, 20.135], [0.044, 3.544, 22.246], [6.998, 3.28, 20.088], [5.588, 7.257, 16.297], [9.98, 7.433, 15.733], [5.292, 2.13, 21.764], [3.541, 7.429, 23.696], [3.67, 2.942, 15.534], [7.0, 8.573, 20.11], [5.171, 0.864, 17.716], [1.798, 9.916, 21.936], [5.268, 7.456, 19.582], [5.197, 6.006, 14.569], [7.044, 4.99, 23.769], [0.303, 5.95, 19.764], [3.54, 4.987, 23.77], [0.047, 8.799, 22.216], [5.292, 6.137, 23.334], [8.792, 4.656, 21.954], [7.417, 10.697, 16.177], [3.55, 10.225, 23.754], [8.797, 0.874, 23.342], [7.209, 9.972, 18.067], [5.292, 4.657, 21.958], [0.046, 4.989, 23.763], [7.046, 8.796, 22.221], [3.117, 8.99, 13.802], [0.043, 7.429, 23.688], [5.289, 7.384, 21.742], [2.906, 1.992, 17.866], [8.776, 7.348, 19.538], [5.301, 9.914, 21.939], [1.796, 7.389, 21.738], [0.177, 2.992, 19.95], [0.004, 8.506, 20.127], [7.041, 2.171, 23.726], [0.048, 10.227, 23.754], [0.046, 2.17, 23.716], [8.621, 2.026, 19.708], [3.548, 8.796, 22.218], [7.041, 7.429, 23.697], [6.41, 9.804, 14.641], [3.447, 5.938, 19.972], [6.928, 2.823, 16.782], [5.144, 3.757, 18.358], [8.788, 7.385, 21.739], [7.05, 10.226, 23.76], [6.916, 6.101, 19.492], [1.337, 7.707, 17.655], [7.253, 8.102, 15.516], [1.795, 6.137, 23.327], [8.466, 5.921, 14.287], [7.041, 3.543, 22.251], [4.743, 8.721, 15.193], [5.191, 1.923, 19.524], [8.793, 6.137, 23.329], [3.482, 3.364, 20.07], [6.964, 0.814, 19.604], [5.299, 0.875, 23.343], [1.8, 2.133, 21.763], [7.062, 4.528, 18.27], [8.796, 9.914, 21.937], [1.799, 0.875, 23.34], [3.05, 10.772, 15.71], [2.111, 1.652, 19.712], [1.663, 7.518, 19.617], [0.194, 9.842, 16.456], [4.654, 6.186, 17.853], [1.745, 9.752, 12.517], [3.502, 8.435, 20.02], [3.144, 1.977, 11.157], [8.791, 3.463, 18.363], [8.761, 7.799, 14.207], [2.145, 4.625, 18.014], [5.337, 4.113, 10.753], [3.863, 1.42, 16.54], [3.651, 4.786, 18.768], [5.395, 1.184, 15.135], [4.073, 0.738, 10.156], [3.315, 2.213, 12.94], [5.115, 5.16, 12.184], [5.72, 8.527, 17.869], [9.044, 5.864, 18.012], [7.517, 0.929, 13.725], [6.868, 2.037, 15.34], [6.646, 3.373, 14.236], [1.899, 8.298, 15.134], [9.067, 5.879, 16.138], [7.464, 8.786, 13.159], [6.83, 5.115, 14.531], [1.029, 10.772, 18.828]]}, "run_times": ["melt and quench of 2 cells with the learned potential PET-MAD, 64 runs (168 atoms): 2,579 to 6,578 s each on 4 vCPUs (AMD EPYC, Intel Xeon).", "r²SCAN relaxation, 128 runs (168 atoms): 126 to 1,663 s each on 16 vCPUs (AMD EPYC, Intel Xeon).", "HSE06 single point, 4 runs (168 atoms): 616 to 1,709 s each on 16 vCPUs (AMD EPYC, Intel Xeon)."]}